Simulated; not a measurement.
{"formula": "Ba2IrSbN", "space_group": "P4/mmm", "property": "Mössbauer parameters", "of": {"nucleus": "121Sb"}, "method": {"name": "r²SCAN+rVV10", "program": "dft", "known_error": "In our tests its isomer shifts missed 16 measured ones by 0.5 mm/s on average, and its quadrupole couplings missed 83 measured ones of various elements, three of them Sb's, by 10% in the median."}, "notes": ["The parameters are for atoms at rest. Velocities are for the γ ray of 37.13 keV. The coupling is eQVzz, for the ground level's tabulated quadrupole moment Q of −543 mb (Stone, IAEA, INDC(NDS)-0833, 2021).", "The isomer shift is against InSb, from the density at the nucleus by a straight line that is fitted to the measured shifts of 16 sites. In our tests that line put InSb itself at +0.47 mm/s, and not at zero. How well it ranks similar crystals hasn't been tested.", "Spin–orbit coupling is left out, which can move the gradients at and beside Ir and Sb. In our tests it moved some heavy elements' by next to nothing, and Bi's in Bi₂Se₃ by over half."], "values": {"sites": {"Sb": {"isomer_shift_mm_per_s": -0.08, "quadrupole_coupling_mm_per_s": -18.69, "Vzz_1e21_V_per_m2": 42.6, "asymmetry": 0, "Vzz_axis": "along c (towards a neighbouring Sb)"}}}, "structure": {"cell": {"a": 6.064, "c": 3.709}, "sites": [["Ba", "2e", 0, 0.5, 0.5], ["Ir", "1a", 0, 0, 0], ["Sb", "1c", 0.5, 0.5, 0], ["N", "1b", 0, 0, 0.5]], "relaxed_in": "r²SCAN+rVV10", "starting_structure": "a calculated one from the Alexandria database"}, "ground_state": {"method": "r²SCAN+rVV10", "program": "dft", "energy_above_hull_meV_per_atom": 70, "magnetic_order": "none"}, "notes_on_the_results": {"notes": ["By Löwdin's projections, Sb's valence shell holds 1.56 s and 3.67 p electrons, of which the p orbital along the axis of Vzz holds 0.96 electrons, and the two across it 1.35 each on average. These counts move charge from anions to cations, so they compare only between sites with like neighbours, and to about 0.03 electron. In our tests such counts followed large changes of a gradient, but not always those of about 10%. In a few test crystals an s electron was worth about −19 mm/s of shift, and a p electron +1."]}, "run_times": {"this_property": ["r²SCAN+rVV10 single point with electric field gradients (5 atoms, 2,904 k-points): 11 s on 16 vCPUs (Intel Xeon).", "r²SCAN+rVV10 single point with electric field gradients (5 atoms, 1,408 k-points): 16 s on 4 vCPUs (AMD EPYC).", "r²SCAN+rVV10 single point (5 atoms, 648 k-points): 10 s on 4 vCPUs (AMD EPYC).", "Together these used 4.7 vCPU-minutes."]}}